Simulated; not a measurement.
{"property": "core-level binding energies and their shifts (XPS)", "surface": "bare Si(100), with buckled dimers (p(2×2))", "species": "What this step leaves on the surface.", "step": "Dissociative adsorption, on bare Si(100), with buckled dimers (p(2×2)): HfCl₄ dissociates at its bond to Cl", "equation": "HfCl₄ → HfCl₃* + Cl*", "notation": "A star marks what is bound to the surface.", "molecules": ["HfCl₄, hafnium tetrachloride"], "structure_from": "r²SCAN+rVV10 in our DFT code relaxed it, after a search with a learned potential. In that functional the step's energy is -1.70 eV, where a negative one is downhill. That doesn't show that the step occurs, and the product may have lower forms.", "series": ["Core levels after a step on several surfaces: HfCl₄ dissociates at its bond to Cl, changing the surface", "Core levels after a step on bare Si(100), with buckled dimers (p(2×2)): MCl₄ dissociates at its bond to Cl, changing the central atom M", "Core levels after a step on bare Si(100), with buckled dimers (p(2×2)): HfL₄ dissociates at its bond to L, changing the ligand L", "Core levels after a step on bare Si(100), with buckled dimers (p(2×2)): HfCl₄ loses one Cl after another, the first as it arrives from the gas, changing the number of ligands already lost"], "slab": "The slab was cut from the bulk crystal, with 7 atomic layers and an H-capped back. The lowest 2 layers and their H are held. Here its cell has 56 Si, 16 H, Hf and 4 Cl in all, on 1.18 nm², which makes 0.85 of the added species per nm². The p(2×2) buckling stands in for the real face's closely related c(4×2).", "definition": "A binding energy is the energy that takes one electron out of that atom's core shell, with the other electrons relaxed and the nuclei held, as in the main line of an X-ray photoelectron spectrum (XPS). It counts from the clean face's vacuum level, with the substrate's own lines held where they are on the clean face, as spectra are aligned in practice. A measured spectrum counts from the sample's Fermi level, and so lies several eV lower, so it's the distances between the lines here, the substrate's included, that compare with one. A shift is this line less the other, so that a positive one is a higher binding energy. Its initial-state part is the change in the depth of the shell's Kohn–Sham level without a hole, and its final-state part is the rest, which is negative where the hole is better screened. Satellites, multiplets and vibrations are left out.", "method": "Plane-wave PAW DFT in VASP 6.6.1, in r²SCAN, HSE06 and PBEsol, all on that one structure, with a cutoff of 450 eV, real-space projectors, Gaussian smearing of 0.05 eV, a shifted 2×2 mesh, and the Coulomb kernel cut off across the vacuum. The PAW files are Si_GW, H, Hf_sv_GW and Cl_GW. Each energy is the difference of two self-consistent total energies, with and without the hole (ΔSCF). The hole is spherical and has no spin, and the rest of the core is frozen. The runs have no spin. The electron leaves the slab. Our own classical correction turns the thin slab, with a hole in every cell, into a thick solid with one hole. It treats the hole as a charge in a layered dielectric (after Komsa and Pasquarello, Phys. Rev. Lett. 110, 095505, 2013), whose permittivity is the slab's own answer to a field in r²SCAN. With a hole the bands' fillings are held, with few or no empty bands, so VASP's warnings of too few bands and of their order are expected. The energy is minimised until a step gains under 3 meV, or for at most 16 steps (twice, if those still gain over 30), in PBEsol from the ground state's orbitals, and then in each other functional from the last one's. That aims at the state which grows out of the ground state, though where the hole pulls an empty level down, electrons can drift into it. HSE06 took one point of that mesh, plus r²SCAN's change from there to the whole mesh. Charges are Bader's, from critic2, and count the hole's own. They're only a rough guide to a shift, since a hole makes its atom's basin swell, and the border between two atoms of one element moves easily. So a species' gain of Bader electrons overstates what the hole draws from the slab, most of all where its atom is bonded to the surface. A bond here is a distance within about 0.4 Å of the sum of two covalent radii.", "scale": "The calculation gives only differences, so each functional is made to match one measured line of each element, which no shift depends on: Hf 4f7/2 at 14.2 eV from the Fermi level in hafnium (as given by the X-Ray Data Booklet), with HSE06 made to match r²SCAN on HfCl4 gas instead; Cl 2p3/2 at 207.39 eV in HCl gas (as given by Beach, 1985); Si 2p3/2 at 107.1 eV in SiH4 gas (our estimate from the 107.3 eV that Ozaki et al., 2016 give for Si 2p, which we take for the doublet's centre). ", "known_errors": "Our lab check was on bare and ended faces of Si, Ge, diamond and SiC, small organic molecules on Si and Ge, and bare III–V faces. r²SCAN missed 31 measured shifts between two lines of one element in one sample by 0.12 eV on average, or 25% of their mean size (HSE06 by 0.12 eV and PBEsol by 0.14 eV), and by 0.6 at most, and had the right sign in 24 of the 25 of 0.2 eV or more. It missed 6 distances between lines of unlike elements by 0.17 eV on average, or 0.06% (HSE06 by 0.16 eV and PBEsol by 0.24 eV), and by 0.3 at most. In a change of those from one species or surface to another it missed by 0.23 eV, or 25% of the changes' mean size. That met our own marks. It had no case like this one, with such a species on this sort of substrate, so these values' errors may be larger. A transition metal's own line in a compound is less sure: r²SCAN missed 6 measured shifts of Ti, Cr, Fe and Co between gases by 0.45 eV on average, or 18% (HSE06 by 0.30 eV). The scale of Hf is set in a metallic crystal, and carries over to other materials less well. On such scales r²SCAN's binding energies of gases were off from measurements by -0.1 to +0.1 eV for Sn, -1.2 to -0.3 eV for Ti, -1.1 to -0.3 eV for Cr, +0.3 to +0.4 eV for Fe and +0.2 to +0.9 eV for Co (at most 0.3%), and no other element was tested. A distance between such a line and another element's has that error too, and shifts between like compounds should be surer. On the molecules by which we chose the PAW files, r²SCAN's shifts differed on average from those of all-electron PySCF, whose whole core relaxes, by 0.04 eV for Hf (2%; 3 molecules; 0.25 eV in the final-state part alone), 0.09 eV for Cl (3%; 7 molecules; 0.03 eV in the final-state part alone) and 0.18 eV for Si (7%; 6 molecules; 0.11 eV in the final-state part alone). In tests on a few insulators and semiconductors, a line moved by 0.03 eV on average and 0.16 at most with the holes twice as far apart, at the same coverage (21 holes, in PBEsol); by 0.03 eV on average and 0.10 at most with a thicker slab (9 holes, in PBEsol); by 0.01 eV on average and 0.08 at most with a finer k-mesh (15 holes, in PBEsol); by 0.03 eV on average and 0.13 at most with a cutoff of 600 eV and exact projectors (9 holes, in r²SCAN). No shift of a surface species from a free molecule was checked against measurements, and such a one also has the error of the face's vacuum level. The lines are for this coverage, and include the field of the species in the other cells. In three PBEsol tests outside metals, a quarter of the coverage moved a line by 0.14 to 0.37 eV, or 14 to 27% of the species' change to the vacuum level. A line also depends on its structure: bonds 0.02 Å shorter moved one molecule's Hf 4f by 0.22 eV.", "substrate": {"about": "Its own lines are of a hole on one atom near the clean slab's middle, which is only 4 Å under its outermost atoms, moved by their initial-state shifts to the mean of that element's atoms there.", "binding_energy_eV": {"Si 2p3/2": {"r²SCAN": 104.24, "HSE06": 104.29, "PBEsol": 104.34}}, "standard_deviation_of_those_atoms'_levels_in_r²SCAN_eV": {"Si": 0.17}, "electronic_permittivity_in_the_slab's_middle_in_r²SCAN": 12.9, "change_of_the_vacuum_level_from_the_clean_face's_in_r²SCAN_eV": 0.49}, "lines": [{"line": "Hf 4f7/2", "atom": "Hf1", "which_is": "Hf in Cl3Hf, bonded to 3 Cl, and to 2 Si of the surface", "atoms_like_it_with_itself": 1, "bond_lengths_ang": {"Cl": [2.3, 2.33, 2.38], "surface Si": [2.73, 2.94]}, "height_over_the_clean_face's_outermost_heavy_atom_ang": 1.7, "doubt": "Its energy was slow to settle, probably as electrons drifted into a level that the hole pulls down. So every functional's value may include some or all of that transfer, and a measured line may be split, or lie higher. ", "binding_energy_eV": {"r²SCAN": 21.4, "HSE06": 21.36, "PBEsol": 21.07}, "shifts": [{"from": "free HfCl4's Hf bonded to 4 Cl", "eV": {"r²SCAN": -2.87, "HSE06": -2.91, "PBEsol": -2.81}, "initial-state_part_in_r²SCAN_eV": -0.57, "final-state_part_in_r²SCAN_eV": -2.3}], "in_r²SCAN": {"bader_charge_without_and_with_the_hole_e": [2.11, 1.86], "species'_gain_of_bader_electrons_with_the_hole": 0.75, "correction_for_the_hole's_images_already_included_eV": 2.65}}, {"line": "Cl 2p3/2", "atom": "Cl2", "which_is": "Cl, bonded to Si of the surface", "atoms_like_it_with_itself": 1, "bond_lengths_ang": {"surface Si": [2.08]}, "height_over_the_clean_face's_outermost_heavy_atom_ang": 1.6, "binding_energy_eV": {"r²SCAN": 204.03, "HSE06": 203.97, "PBEsol": 203.95}, "shifts": [{"from": "free HfCl4's Cl bonded to Hf", "eV": {"r²SCAN": -2.1, "HSE06": -2.18, "PBEsol": -2.19}, "initial-state_part_in_r²SCAN_eV": -0.31, "final-state_part_in_r²SCAN_eV": -1.79}], "in_r²SCAN": {"bader_charge_without_and_with_the_hole_e": [-0.76, -0.03], "species'_gain_of_bader_electrons_with_the_hole": 0.19, "correction_for_the_hole's_images_already_included_eV": 2.65}}, {"line": "Cl 2p3/2", "atom": "Cl3", "which_is": "Cl in Cl3Hf, bonded to Hf", "atoms_like_it_with_itself": 3, "bond_lengths_ang": {"Hf": [2.38]}, "height_over_the_clean_face's_outermost_heavy_atom_ang": 1.4, "binding_energy_eV": {"r²SCAN": 203.56, "HSE06": 203.53, "PBEsol": 203.55}, "shifts": [{"from": "free HfCl4's Cl bonded to Hf", "eV": {"r²SCAN": -2.57, "HSE06": -2.62, "PBEsol": -2.59}, "initial-state_part_in_r²SCAN_eV": -0.54, "final-state_part_in_r²SCAN_eV": -2.03}], "in_r²SCAN": {"bader_charge_without_and_with_the_hole_e": [-0.65, 0.02], "species'_gain_of_bader_electrons_with_the_hole": 0.29, "range_of_the_like_atoms'_initial-state_shifts_from_this_one_eV": [-0.23, 0.02], "correction_for_the_hole's_images_already_included_eV": 2.67}}, {"line": "Si 2p3/2", "atom": "Si4", "which_is": "surface Si bonded to 3 Si, and to Hf of the species", "atoms_like_it_with_itself": 2, "bond_lengths_ang": {"Si": [2.37, 2.38, 2.4], "species Hf": [2.73]}, "height_over_the_clean_face's_outermost_heavy_atom_ang": -0.2, "binding_energy_eV": {"r²SCAN": 103.7, "HSE06": 103.78, "PBEsol": 103.87}, "shifts": [{"from": "the substrate's own line", "eV": {"r²SCAN": -0.54, "HSE06": -0.52, "PBEsol": -0.47}, "initial-state_part_in_r²SCAN_eV": -0.56, "final-state_part_in_r²SCAN_eV": 0.02}], "in_r²SCAN": {"bader_charge_without_and_with_the_hole_e": [-0.16, -1.33], "range_of_the_like_atoms'_initial-state_shifts_from_this_one_eV": [0.0, 0.2], "correction_for_the_hole's_images_already_included_eV": 2.44}}, {"line": "Si 2p3/2", "atom": "Si5", "which_is": "surface Si bonded to 3 Si, and to Cl of the species", "atoms_like_it_with_itself": 1, "bond_lengths_ang": {"Si": [2.36, 2.37, 2.4], "species Cl": [2.08]}, "height_over_the_clean_face's_outermost_heavy_atom_ang": -0.3, "binding_energy_eV": {"r²SCAN": 105.22, "HSE06": 105.29, "PBEsol": 105.21}, "shifts": [{"from": "the substrate's own line", "eV": {"r²SCAN": 0.97, "HSE06": 1.0, "PBEsol": 0.87}, "initial-state_part_in_r²SCAN_eV": 0.81, "final-state_part_in_r²SCAN_eV": 0.16}], "in_r²SCAN": {"bader_charge_without_and_with_the_hole_e": [0.68, -0.49], "correction_for_the_hole's_images_already_included_eV": 2.44}}], "agreement_of_the_functionals": {"shifts_whose_sign_they_agree_on": 5, "shifts_whose_sign_they_disagree_on": 0, "their_mean_span": "0.09 eV, or 5% of the shifts' mean size"}, "clean_face's_top_atoms'_binding_energies_in_r²SCAN_eV": ["Si bonded to 3 Si, 0.0 Å deep: 103.74", "Si bonded to 4 Si, 1.5 Å deep: 104.27", "Si bonded to 3 Si, 0.7 Å deep: 104.46"], "structure": {"about": "In Å, with z along the outward normal. The atoms with lines are numbered, and the rest of the species and the slab's nearest atoms follow.", "cell_ang": [[10.872, 0.0, 0.0], [0.0, 10.872, 0.0], [0.0, 0.0, 23.0]], "atoms": ["Hf1 0.00 0.00 0.00", "Cl2 1.95 -4.25 -0.13", "Cl3 -0.31 2.34 -0.32", "Si4 -0.39 -1.92 -1.90", "Si5 1.28 -3.63 -2.00", "Cl 1.39 -0.71 1.69", "Cl -2.13 -0.41 0.86", "Si 3.10 -2.85 -3.28", "Si 0.56 -0.26 -3.30", "Si 0.41 -5.48 -3.19", "Si -2.18 -2.97 -3.09", "Si 2.21 0.65 -1.82", "Si -1.64 -6.24 -2.40", "Si -0.93 -4.19 -4.66", "Si 1.81 -1.54 -4.78", "Si -2.41 -8.30 -3.18"]}, "run_times": ["the ground state of a slab in VASP, in PBEsol and then r²SCAN, with its answer to a field (77 atoms): 1,148 s on 16 vCPUs (AMD EPYC).", "the ground state of a slab in VASP, in PBEsol and then r²SCAN and then HSE06 (77 atoms): 844 s on 16 vCPUs (AMD EPYC).", "a core hole of a slab in VASP, in PBEsol and then r²SCAN, 5 runs (77 atoms): 217 to 362 s each on 16 vCPUs (AMD EPYC, Intel Xeon).", "a core hole of a slab in VASP, in PBEsol and then r²SCAN and then HSE06, 5 runs (77 atoms): 391 to 508 s each on 16 vCPUs (AMD EPYC, Intel Xeon)."]}